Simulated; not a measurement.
{"formula": "Ba3PdO", "space_group": "C2/c", "property": "orbital make-up of the electronic states", "method": {"name": "r²SCAN+rVV10, with Löwdin's projections of the states", "program": "our DFT code", "known_error": "In our tests on 61 crystals, our DFT code and VASP agreed within 0.05 eV on a centre and 1 point on a share nine times in ten, but another choice of orbitals often changes a share by 10 to 60% of itself, and typically moves a centre by 0.1 eV, or by 0.3 for an early metal's d and 0.7 for a metal's p."}, "notes": ["Our DFT code projects the states on free atoms' orbitals, made orthogonal by Löwdin's method, and our own script averages over energy, so counts and shares are approximate.", "A shell's centre is the mean energy of the middle 80% of its filled states, over all its element's atoms, and its marks are the means around their 10% and 90% points. Its count includes its share of the bonds, so a formally empty shell has one too.", "What a shell has below the lowest energy that is counted, as in the 2s bands of N, O and F, is left out, so its count can be short.", "Energies are from the Fermi level, and states are counted down to −12 eV, or −17 for Ba 5p. A shell may have gaps between its marks, so its centre is a mean and needn't be a level. Weight in a distant band can pull a mark far out, and the centre too.", "Densities of states are of both spins, and are converged to about 5%, except beside narrow peaks and in dips. Those at the Fermi level are averaged over about 0.1 eV, so beside a steep edge they take in its tail.", "The rest of the states lies in shells that aren't named, such as most elements' outer s, or in no orbital, as between the atoms. Most metals' empty p shells aren't projected on, so their neighbours' counts and shares take in part of that weight.", "The empty d shell of Ba is projected on for the shares, and not for the counts.", "The d shell of Ba is wide enough to take in part of the neighbours' states, so its weight at the Fermi level can be too high.", "These states are calculated without spin–orbit coupling, which would split Ba 5p."], "values": {"filled_shells": {"Ba 5p": {"electrons_per_atom": 5.9, "centre_eV": -13.98, "lower_mark_eV": -14.3, "upper_mark_eV": -13.4}, "Pd 4d": {"electrons_per_atom": 9.7, "centre_eV": -2.63, "lower_mark_eV": -2.9, "upper_mark_eV": -2.4}, "O 2p": {"electrons_per_atom": 5.2, "centre_eV": -3.71, "lower_mark_eV": -4.1, "upper_mark_eV": -3.3}}, "states_at_the_fermi_level_per_eV_per_atom": 0.53, "mean_states_per_eV_per_atom_in_ranges_from_the_fermi_level": {"−1.5 to 0 eV": 0.28, "−0.3 to 0 eV": 0.58, "0 to 0.3 eV": 0.6, "0 to 1.5 eV": 0.86}, "shares_at_the_fermi_level_percent": {"Ba 5d": 62, "O 2p": 3, "Pd 4d": 2, "the rest": 34}, "states_at_the_fermi_level_per_eV_per_atom_of_its_element": {"Ba 5d": 0.54, "Pd 4d": 0.052, "O 2p": 0.069}}, "structure": {"cell": {"a": 14.685, "b": 12.622, "c": 8.091, "beta": 108.17}, "sites": [["Ba", "8f", 0.122, 0.1114, 0.1407], ["Ba", "8f", 0.1259, 0.2387, 0.6157], ["Ba", "8f", 0.14, 0.4664, 0.0033], ["Pd", "4e", 0, 0.3363, 0.25], ["Pd", "4e", 0, 0.9294, 0.25], ["O", "8f", 0.1993, 0.4014, 0.7567]], "relaxed_in": "r²SCAN+rVV10", "starting_structure": "a calculated one from the Alexandria database"}, "ground_state": {"method": "r²SCAN+rVV10", "program": "our DFT code", "energy_above_hull_meV_per_atom": 92, "magnetic_order": "none"}, "notes_on_the_results": {"notes": ["Within 1.5 eV of the Fermi level the density of states, per eV and atom and averaged over about 0.1 eV, is highest (1.15) at +1.20 eV. Within 1.5 eV of the Fermi level it is lowest (0.025) at −1.25 eV."]}, "run_times": {"this_property": ["Our DFT code, r²SCAN+rVV10 single point with density of states, 2 runs (20 atoms, 80 k-points, 441-point k-mesh for the density of states): 2.3 to 3.0 min each on 16 vCPUs (Intel Xeon).", "Of these, the runs added for the analysis of the shells (methods run: r²SCAN+rVV10) used 49 vCPU-minutes.", "Of these, the runs added for the analysis of the Fermi level (methods run: r²SCAN+rVV10) used 37 vCPU-minutes.", "A calculation may also rest on runs that weren't added for it."]}}